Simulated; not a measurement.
{"formula": "Sc2Zn5Al", "space_group": "Amm2", "property": "electron–phonon coupling and superconductivity", "method": {"name": "Harmonic phonons and their coupling to the electrons by linear response in r²SCAN, without spin–orbit coupling, and then the isotropic Eliashberg equations, with an assumed μ* of 0.13, the conventional value (arXiv:cond-mat/9604124), which we take at the phonons' root mean square energy", "program": "dft", "known_error": "In our tests on 39 superconductors it gave 0.3 to 5.5 times the measured transition temperature, and typically 1.3 times, on 20 its λ was typically 1.5 times the value inferred from experiment, and a few metals that hardly superconduct, or don't, got transitions of up to 12 K."}, "notes": ["The mesh of phonons stands for a supercell 12 Å wide. The electrons' smearing of 0.4 eV, with which the phonons were calculated, can hide a weak charge-density wave. For the sums over the Fermi surface, the phonons and their coupling were interpolated onto a much denser mesh.", "A transition temperature of zero means that none was found down to 0.1 K.", "Our own script gets the gap at 0 K, which is Δ and not 2Δ, from the isotropic transition by Mitrović's fit, the coherence length from that gap, and the penetration depth from λ and the plasma energy, as means over directions for a crystal without defects."], "caution": "Some of these results are doubtful; see the notes after them.", "values": {"electron_phonon_coupling_lambda": 0.4, "lambda_by_the_element_that_moves": {"Sc": 0.09, "Zn": 0.26, "Al": 0.04}, "three_lowest_branches_share_of_lambda_percent": 28, "most_strongly_coupled_share_of_the_zone_that_gives_half_of_lambda_percent": 40, "superconducting_temperature_K": 0.26, "superconducting_temperature_at_other_mu_star_K": {"0.10": 0.63, "0.16": 0}, "superconducting_temperature_anisotropic_K": 0.32, "superconducting_temperature_by_mcmillans_formula_K": 0.32, "superconducting_temperature_by_allen_and_dynes_formula_K": 0.33, "superconducting_gap_meV": 0.04, "london_penetration_depth_nm": 51, "coherence_length_nm": 2100, "sommerfeld_coefficient_with_phonon_enhancement_mJ_per_K2_per_mol_of_formula_units": 11, "states_of_both_spins_at_fermi_level_per_eV_per_atom": 0.43, "plasma_energy_eV": 4.6, "root_mean_square_fermi_speed_1e6_m_per_s": 0.55, "coupling_weighted_logarithmic_mean_phonon_energy_meV": 15, "coupling_weighted_root_mean_square_phonon_energy_meV": 20, "lambda_times_mean_square_phonon_energy_meV2": 160, "phonon_energy_below_which_half_of_lambda_lies_meV": 15, "highest_phonon_energy_meV": 40}, "structure": {"cell": {"a": 4.344, "b": 6.116, "c": 9.805}, "sites": [["Sc", "2a", 0, 0, 0], ["Sc", "2b", 0.5, 0, 0.2903], ["Zn", "2a", 0, 0, 0.4751], ["Zn", "4d", 0, 0.2196, 0.735], ["Zn", "4e", 0.5, 0.2167, 0.5538], ["Al", "2b", 0.5, 0, 0.8103]], "relaxed_in": "r²SCAN", "starting_structure": "a calculated one from the Open Quantum Materials Database"}, "ground_state": {"method": "r²SCAN", "program": "dft", "energy_above_hull_meV_per_atom": 37, "magnetic_order": "none"}, "notes_on_the_results": {"notes": ["The values aren't for the structure given, but for the one to which it relaxes again in r²SCAN, where its volume is 0.2% smaller and its cell's proportions change by 3%.", "The anisotropic transition temperature is from equations that let the gap vary over the Fermi surface, and follow the density of states away from the Fermi level. At a quarter of that temperature, the middle 90% of the states at the Fermi level have gaps of 0.033 to 0.060 meV, a spread of 59% of their mean. With a transition under 1 K, that spread is unsure, and isn't among the values.", "With an eighth of the points on the mesh for the Fermi surface, λ comes out within 1%, and the transition within 0.1 K. The full mesh's density of states is within 3% of the converged one. The phonons' own mesh wasn't refined. At q = (0.5, 0, 0), q = (0.5, 0, 1) and q = (0.5, 0.5, 0.5) in the reciprocal axes of the cell that is given, where a distortion would double the primitive cell, the phonons are merely interpolated, so an instability there could be missed."]}, "run_times": {"this_property": ["r²SCAN single point, 2 runs (8 atoms): 8 s (72 k-points) and 29 s (672 k-points) on 4 vCPUs (Intel Xeon).", "r²SCAN relaxation (8 atoms, 300 k-points, 6 steps): 13 s on 16 vCPUs (Intel Xeon).", "r²SCAN DFPT electron–phonon coupling with its ground state, Boltzmann resistivity and Eliashberg equations (8 atoms, 324 k-points, 12-point q-mesh, 6,144-point fine k- and q-mesh): 15 min on 60 vCPUs (Intel Xeon).", "Together these used 15 vCPU-hours."]}}